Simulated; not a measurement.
{"formula": "Zn2SeS", "space_group": "P3m1", "property": "dielectric response", "method": {"name": "r²SCAN perturbation theory, at 0 K", "program": "dft", "known_error": "In our tests against measurements, in r²SCAN, electronic permittivities of main-group and closed-shell compounds were typically 4% too high (65 crystals), and static ones under 20 were 4% off (85, mostly measured at room temperature)."}, "notes": ["The indices and the reflectance, at normal incidence, hold well below the gap and above the vibrations, and the polarisability is by Clausius and Mossotti's relation. A single permittivity is a mean over directions, and the single index and the reflectance follow from the mean electronic permittivity. The principal indices are listed lowest first, and the birefringence is their spread.", "Tensors have x along a and y in the plane of a and b, and a Born tensor is that of the atom at its site's listed position, with a row for each direction of the field. An element's sites are numbered in the structure's order.", "The listed frequencies are harmonic, at Γ and transverse, with each degenerate set given once. Stability away from Γ wasn't calculated.", "The static permittivity is for a cell that keeps its shape, so it leaves out any part from a piezoelectric strain.", "The remaining notes are on the crystal's structure and ground state.", "The gap in r²SCAN is typically 20 to 30% too narrow, by our tests."], "caution": "Some of these results are doubtful; see the notes after them.", "values": {"static_permittivity": 8.91, "electronic_permittivity": 5.84, "ionic_permittivity": 3.08, "refractive_index": 2.42, "principal_refractive_indices": [2.409, 2.409, 2.429], "birefringence": 0.02, "reflectance_below_the_gap": 0.172, "electronic_polarisability_Å3_per_formula_unit": 12.5, "static_permittivity_tensor": [[8.75, 0, 0], [0, 8.75, 0], [0, 0, 9.24]], "electronic_permittivity_tensor": [[5.8, 0, 0], [0, 5.8, 0], [0, 0, 5.9]], "born_charges_e": [{"site": "Zn1", "mean": 2.05, "tensor": [[1.98, 0, 0], [0, 1.98, 0], [0, 0, 2.18]]}, {"site": "Zn2", "mean": 1.96, "tensor": [[1.95, 0, 0], [0, 1.95, 0], [0, 0, 1.98]]}, {"site": "Se", "mean": -1.91, "tensor": [[-1.89, 0, 0], [0, -1.89, 0], [0, 0, -1.96]]}, {"site": "S", "mean": -2.09, "tensor": [[-2.04, 0, 0], [0, -2.04, 0], [0, 0, -2.2]]}], "infrared_active_frequencies_cm-1": [63, 187, 209, 215, 258, 302], "permittivity_that_each_adds": [0.01, 0.02, 0.75, 0.84, 1.12, 0.34], "other_optical_frequencies_cm-1": [], "highest_polar_longitudinal_frequency_cm-1": 334}, "structure": {"cell": {"a": 3.903, "c": 6.411}, "sites": [["Zn", "1a", 0, 0, 0], ["Zn", "1b", "1/3", "2/3", 0.4775], ["Se", "1a", 0, 0, 0.6166], ["S", "1b", "1/3", "2/3", 0.1136]], "relaxed_in": "r²SCAN", "starting_structure": "a calculated one from the Open Quantum Materials Database"}, "ground_state": {"method": "r²SCAN", "program": "dft", "energy_above_hull_meV_per_atom": 16, "magnetic_order": "none"}, "notes_on_the_results": {"notes": ["The k-mesh may be coarse for the vibrations. It wasn't refined further, since a small error in their forces would change the static permittivity by under 4%.", "Of the 3.08 that the ions add to the mean permittivity, 1.12 comes from the vibration at 258 cm⁻¹ (kinetic energy 72% S and 28% Zn), 0.84 from that at 215 cm⁻¹ (52% Zn and 48% Se) and 0.75 from that at 209 cm⁻¹ (60% Se and 40% Zn). The polar vibrations' mean frequency, weighted by what each adds and taken over inverse squares, is 234 cm⁻¹.", "The lowest optical vibration's kinetic energy is 66% Zn, 19% Se and 15% S, and the highest one's 82% S and 13% Zn.", "The remaining notes are on the crystal's structure and ground state.", "Another structure of this formula, one from the Materials Project in space group P-4m2, lies 6 meV per atom below the crystal."]}, "run_times": {"this_property": ["r²SCAN DFPT Γ-point phonons, permittivity and Born charges with their ground state (4 atoms, 240 k-points, 240-point k-mesh for the density and further k-points of its own for the field's response): 36 s on 4 vCPUs (AMD EPYC)."]}}